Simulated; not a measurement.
{"formula": "Sr3Al2Ge4", "space_group": "C2/m", "property": "vacancy", "of": {"defect": "Al vacancy", "charge": 0}, "method": {"name": "r²SCAN supercell, relaxed in a fixed cell", "program": "dft", "known_error": "In 25 pure metals the vacancy's energy was 0.3 eV from the measured one on average and up to 1.1 eV off; no alloy or metallic compound was checked, and of magnetic compounds only two oxides, whose O vacancies were 0.3 and 0.9 eV too high."}, "notes": ["It is in a supercell of 72 atoms that repeats every 12.2 Å.", "In the compound the chemical potential of Al is at most its element's, and wherever it is lower, the vacancy costs less by as much."], "caution": "Some of these results are doubtful; see the notes after them.", "values": {"formation_energy_with_its_atom_put_in_its_element_eV": 1.79, "the_same_with_no_atom_moved_eV": 2.1, "element_as": "fcc Al (space group Fm-3m)", "change_of_net_moment_muB": 0.0}, "structure": {"cell": {"a": 12.732, "b": 4.176, "c": 8.881, "beta": 110.5}, "sites": [["Sr", "2a", 0, 0, 0], ["Sr", "4i", 0.3951, 0, 0.3137], ["Al", "4i", 0.2946, 0, 0.6492], ["Ge", "4i", 0.1077, 0, 0.3912], ["Ge", "4i", 0.2882, 0, 0.9444]], "relaxed_in": "r²SCAN", "starting_structure": "a calculated one from the Materials Project"}, "ground_state": {"method": "r²SCAN", "program": "dft", "energy_above_hull_meV_per_atom": 0, "magnetic_order": "none"}, "notes_on_the_results": {"notes": ["Relaxing moves the nearest atoms: 4 Ge by between 0.06 Å inwards and 0.18 Å outwards.", "The defect shifts the Fermi level of so small a cell, so the energy can lie 0.5 eV above a lone defect's.", "A learned potential (PET-OMat) gave DFT its first guess, and found no other low minimum by pushing the atoms around this vacancy.", "The remaining notes are on the crystal's structure and ground state.", "The ground state's bands, in r²SCAN, touch or overlap only slightly, and that functional can close a real gap."]}, "run_times": {"this_property": ["The learned potential PET-OMat, relaxations of a supercell with a vacancy (71 atoms, 1 defect position): 35 s on 16 vCPUs (AMD EPYC).", "r²SCAN relaxation in a fixed cell, 2 runs (9 k-points, 5 steps): 44 s (72 atoms) and 53 s (71 atoms) on 16 vCPUs (AMD EPYC).", "r²SCAN single point, 5 runs: from 11 s (9 atoms, 216 k-points) to 76 s (71 atoms, 9 k-points, spin-polarised) on 16 vCPUs (AMD EPYC), summing to 4.4 min.", "r²SCAN single point (9 atoms, 72 k-points): 11 s on 4 vCPUs (AMD EPYC).", "Together these used 1.8 vCPU-hours.", "Its runs, timed or not, include those on the perfect crystal, but not any shared ones behind its element's energy."]}}